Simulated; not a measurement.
{"formula": "La2HfN2Se2", "space_group": "I4/mmm", "property": "electronic permittivity and Born charges", "method": {"name": "HSE06 perturbation theory, with the ions held, on the structure from r²SCAN", "program": "dft", "known_error": "In our tests of HSE06 on 19 crystals without moments, the electronic permittivity was typically 2% from the measured one, and at worst 35% too low."}, "notes": ["The indices and the reflectance, at normal incidence, hold well below the gap and above the vibrations, and the polarisability is by Clausius and Mossotti's relation. A single permittivity is a mean over directions, and the single index and the reflectance follow from the mean electronic permittivity. The principal indices are listed lowest first, and the birefringence is their spread.", "Tensors have x along a and y in the plane of a and b, and a Born tensor is that of the atom at its site's listed position, with a row for each direction of the field.", "The structure's stability wasn't tested in HSE06.", "The values leave out spin–orbit coupling.", "The remaining notes are on the crystal's structure and ground state.", "The gap in r²SCAN is typically 20 to 30% too narrow, by our tests.", "With spin–orbit coupling a gap in r²SCAN is usually too narrow, so it needn't be nearer the real one than the gap without."], "caution": "Some of these results are doubtful; see the notes after them.", "values": {"electronic_permittivity": 7.99, "refractive_index": 2.83, "principal_refractive_indices": [2.82, 2.829, 2.829], "birefringence": 0.009, "reflectance_below_the_gap": 0.228, "electronic_polarisability_Å3_per_formula_unit": 23.5, "electronic_permittivity_tensor": [[8.0, 0, 0], [0, 8.0, 0], [0, 0, 7.95]], "born_charges_e": [{"site": "La", "mean": 4.08, "tensor": [[4.1, 0, 0], [0, 4.1, 0], [0, 0, 4.04]]}, {"site": "Hf", "mean": 6.03, "tensor": [[6.65, 0, 0], [0, 6.65, 0], [0, 0, 4.77]]}, {"site": "N", "mean": -4.44, "tensor": [[-3.94, 0, 0], [0, -6.17, 0], [0, 0, -3.21]]}, {"site": "Se", "mean": -2.66, "tensor": [[-2.38, 0, 0], [0, -2.38, 0], [0, 0, -3.22]]}]}, "structure": {"cell": {"a": 4.275, "c": 15.422}, "sites": [["La", "4e", 0, 0, 0.3867], ["Hf", "2a", 0, 0, 0], ["N", "4c", 0, 0.5, 0], ["Se", "4e", 0, 0, 0.1772]], "relaxed_in": "r²SCAN", "starting_structure": "a calculated one from the Alexandria database"}, "ground_state": {"method": "r²SCAN", "program": "dft", "energy_above_hull_meV_per_atom": 29, "magnetic_order": "none"}, "notes_on_the_results": {"notes": ["Those differ slightly, which adds to the error of any difference between the runs, and can by itself fail a check.", "The field's k-mesh was a little too coarse. So HSE06's response is corrected by two thirds of the change that r²SCAN shows from that mesh to a converged one, since HSE06's electronic permittivity changed by about that share in our tests. Uncorrected, the mean electronic permittivity is 7.86.", "Where the gap without exact exchange is narrow or closed, as it is here, HSE06's electronic permittivity can be far off."]}, "run_times": {"this_property": ["HSE06 single point (7 atoms, 75 k-points): 13 s on 16 vCPUs (AMD EPYC).", "HSE06 DFPT permittivity and Born charges with their ground state (7 atoms, 75 k-points): 9.2 min on 16 vCPUs (AMD EPYC).", "r²SCAN DFPT permittivity and Born charges with their ground state (7 atoms, 75 k-points): 95 s on 4 vCPUs (AMD EPYC).", "r²SCAN DFPT permittivity and Born charges with their ground state (7 atoms, 200 k-points, further k-points of its own for the field's response): 21 s on 16 vCPUs (AMD EPYC).", "Together these used 2.7 vCPU-hours."]}}